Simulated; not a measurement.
{"step": "NbCl5* + Si* → NbCl4* + SiCl*", "covered_by": "Si*, 21 in the cell, or 13.7 a nm²", "face": "NbSi₂(10-12)", "about": "Part of a network of reactions for the thermal atomic layer deposition of NbSi2 on itself. The slab was cut from the crystal at rev-vdW-DF2's lattice (a = 4.810, c = 6.607 Å), and is 7.6 Å thick, with its lowest 52% of atoms held and Si outermost. In rev-vdW-DF2 it had the lowest surface energy, by only 1 to 3%, of 24 endings of 6 low-index faces that aren't polar, each in its smallest cell, at chemical potentials midway between those of the film's equilibria with its two neighbouring solids. In rev-vdW-DF2's tests of this slab with Cl, CO and an adatom, a finer k-mesh than the energies' moved an energy of adsorption by up to 0.006 eV (0.5%), a wider cell (where the site was the same) by 0.01 eV (1.0%), and more held layers by 0.03 eV (2.5%), where the percentages are of those energies' mean size.", "method": "Plane-wave PAW DFT in our DFT code. rev-vdW-DF2 made the structures and vibrations, from starts that learned potentials proposed, and r²SCAN+rVV10, optB88-vdW and RPBE are single points on those structures. optB88-vdW is close kin to rev-vdW-DF2, so their agreement shows little. RPBE has no dispersion, so it binds large fragments too weakly, to the slab and to each other. A star marks what is adsorbed. Energies are electronic, with no zero-point energy unless they say so. PET-MAD ran with D3 dispersion. The slab is Nb27Si60, with its lowest 45 atoms held, in a cell of 1.53 nm² by 27.5 Å, with a dipole correction. Its k-mesh is 2×2 shifted for structures and 3×3 shifted for energies, which are extrapolated from a Gaussian smearing of 0.2 eV. Each energy had a search for lower electronic states. rev-vdW-DF2's also tested for a magnet, and the other methods have spin only where it found one. In a bond or a structure the slab's atoms are marked (s) and the layer's (l), and z is from the slab's highest atom under the layer alone. Atoms count as bonded within 1.22 times the sum of their covalent radii plus 0.1 Å, and hollows of different stacking aren't told apart. Wavenumbers are with the slab held still, so by the reduced mass the stretch of a bond to one of its atoms is too low, by up to about half where that atom is much the lighter. The layer is held still too, so the stretch of a heavy atom's bond to one of its light atoms can be several times too low. The layer serves as the surface. Its atoms stay near their places in the lowest arrangement found in which all touch the slab, and none of the slab's moves by over about 1.8 Å. Each energy is taken against that layer alone. Whatever the equation names is added to the whole layer. Whether such a layer would form, or last at a process's temperature, isn't tested here. Each reactant and product is at its lowest found, in a cell of its own with the whole layer.", "the_layer_alone_in_rev-vdW-DF2": {"copies_by_their_bonds": {"Si to 1 Nb and 1 Si": 9, "Si to 1 Si": 4, "Si to 2 Nb and 2 Si": 2, "Si to 1 Nb and 3 Si": 2, "Si to 1 Nb and 2 Si": 2, "Si to 2 Nb and 1 Si": 1, "Si to 2 Si": 1}, "contacts_of_bonding_length_between_copies": {"Si–Si": 29}}, "search": "The learned potential PET-MAD began 18 scans and 40 guesses with the bonds half made, and refined the lowest. DFT tried 2 of its lowest paths, and a lower one may exist. Moves between sites are taken to be faster than the step.", "known_errors": ["Against 15 barriers of small molecules on Ru, Rh, Ir and NiAl, derived from measurements (three are those of functionals that match molecular beams, one of them RPBE), the mean absolute error was 0.41 eV (46% of the mean size) in rev-vdW-DF2, 0.50 (55%) in r²SCAN+rVV10, 0.35 (39%) in optB88-vdW and 0.16 (18%) in RPBE. On average rev-vdW-DF2 put the 7 from the gas 0.56 eV (77%) too low, the 5 splittings on the surface 0.29 eV (31%) too low and the 3 recombinations 0.28 eV (22%) too high. In rev-vdW-DF2, 29 differences between them of over 0.2 eV (0.87 on average) were 58% off, and 86% had the right sign. So rev-vdW-DF2 missed our pass mark (0.2 eV and 25%, with differences under 50% off and 85% right in sign). RPBE met it. Trends between faces are barely tested. No measured case had a halogen, a precursor or a large ligand, or was on Mo or a silicide.", "In all 26 whole reactions that were checked against tabulated enthalpies (of metal halides, carbonyls and RuO₄), all four methods put the way from the gaseous precursor to the film too far uphill, by a mean 1.6 to 1.9 eV a molecule (47% to 57% of the mean size). Their spread doesn't show this error, and how it's shared among the steps is unknown.", "That check is of clean faces. Among spectators only two values were checked, water's binding among O on Ru and CO's barrier to burning among O on Rh (with 0.44 of a layer, against the measured 0.5), and the mean absolute error was 0.18 eV (20% of the mean size) in rev-vdW-DF2, 0.33 (37%) in r²SCAN+rVV10, 0.18 (21%) in optB88-vdW and 0.27 (30%) in RPBE. These are too few for a pass.", "A lower arrangement may exist. A fragment that is no step's reactant has seldom had such a start.", "Of 161 random states and tops on covered faces, a search twice as long from another seed found one lower by over 0.1 eV for 29 (18%), by 1.12 eV at most, and only a higher one for 25. It found one for 1 of the 2 that had none.", "In 14 random cases with no spin in the narrower cells, VASP's r²SCAN+rVV10 gave the saddles' heights over their two ends within 0.008 eV of this program's on average (1.0% of their mean size), and 0.04 eV at worst."], "outcome": "The top is a saddle that was converged on DFT's forces, with a negative curvature along its mode. DFT relaxations from its two sides gave the structures before and after it. Those could stop at 0.05 eV/Å, so either may be a shelf and no true minimum.", "top_above_the_reactants_eV": {"covered": {"rev-vdW-DF2": 0.69, "r²SCAN+rVV10": 0.96, "optB88-vdW": 0.76, "RPBE": 0.8, "range": "0.27 eV, 34% of their mean size (0.27 eV without RPBE)"}, "clean": {"rev-vdW-DF2": 1.08, "r²SCAN+rVV10": 1.04, "optB88-vdW": 1.14, "RPBE": 1.4}}, "rise_of_the_top_from_the_clean_face_eV": {"rev-vdW-DF2": 0.86, "r²SCAN+rVV10": 0.97, "optB88-vdW": 0.51, "RPBE": 0.13, "range": "0.84 eV, 136% of their mean size (0.46 eV without RPBE)", "signs": "agree"}, "rates": {"about": "By transition-state theory, at kT/h over the highest in free energy of the top and the two sides, with no tunnelling, diffusion or count of equivalent paths. Where two fragments meet, a constant is per site, and is to be multiplied by both coverages. The adsorbate's atoms vibrate harmonically on a rigid slab, with imaginary modes and those under 50 cm⁻¹ raised to that, which understates the entropy of what is loosely bound. They leave out the layer's own vibrations and the entropy of its arrangements. The products apart have no energy here, so no rise to them is counted.", "°C": [200, 300, 400], "forward": {"rev-vdW-DF2_zero_point_change_to_the_top_eV": -0.02, "rev-vdW-DF2_prefactor_over_the_top_at_300_°C_per_s": "5.1e+12", "log10_rate_constant_per_s": {"rev-vdW-DF2": [5.5, 6.8, 7.7], "r²SCAN+rVV10": [2.6, 4.4, 5.7], "optB88-vdW": [4.8, 6.2, 7.2], "RPBE": [4.4, 5.8, 6.9], "range": [2.9, 2.4, 2.0], "range_without_RPBE": [2.9, 2.4, 2.0]}}}, "in_rev-vdW-DF2": {"apart": {"NbCl5*": "Nb to 1 Si; Cl to 1 Si", "Si*": "Si to 3 Si"}, "along_the_path": {"before": {"eV_against_the_top_on_the_structures_mesh": -0.1, "parting_Nb1–Cl4_Å": 2.4, "forming_Cl4–Si7_Å": 3.45, "bonded": "Nb to 1 Si; Si to 4 Si"}, "top": {"eV_against_the_top_on_the_structures_mesh": 0.0, "parting_Nb1–Cl4_Å": 2.64, "forming_Cl4–Si7_Å": 2.51, "bonded": "Nb to 1 Si; Si to 4 Si"}, "after": {"eV_against_the_top_on_the_structures_mesh": -0.24, "parting_Nb1–Cl4_Å": 4.55, "forming_Cl4–Si7_Å": 2.13, "bonded": "Nb to 1 Si; Si to 3 Si"}}, "at_the_top": {"bonds_to_the_slab_Å": {"Nb1–Si(l)": [2.81], "Si7–Si(l)": [2.44, 2.49, 2.7, 2.91]}, "own_bonds_Å": {"Nb1–Cl2": 2.29, "Nb1–Cl3": 2.34, "Nb1–Cl4": 2.64, "Nb1–Cl5": 2.34, "Nb1–Cl6": 2.31, "Cl4–Si7": 2.51}, "bader_charge_e": -0.14, "bader_charges_e": {"Nb1": 2.07, "Cl2": -0.47, "Cl3": -0.53, "Cl4": -0.61, "Cl5": -0.54, "Cl6": -0.47, "Si7": 0.4}, "work_function_eV": {"the_layer_alone": 4.68, "with_it": 5.14}, "wavenumbers_cm-1": "23i 26 35 37 54 68 81 92 114 121 140 148 155 172 207 214 266 316 350 365 383", "structure_Å": "Nb1 0.00 0.00 5.01; Cl2 -0.74 1.99 5.86; Cl3 -2.08 -1.04 5.28; Cl4 0.65 -2.13 3.59; Cl5 1.89 1.00 4.06; Cl6 1.07 -1.11 6.73; Si7 -1.35 -3.39 2.74; Si(l) -1.14 0.69 2.53; Si(l) -0.67 -5.49 1.58; Si(l) -3.37 -3.98 0.73; Si(l) -3.92 -2.56 2.66; Si(l) -0.80 -2.77 0.44"}}, "notes": ["The equation's Si* is a further atom on the whole layer, which is often bound more weakly than the layer's own, and its coverage isn't the layer's. Handing the same piece to the layer's own atoms is another step, the plain splitting."], "doubts": ["Some of these results are doubtful; see the notes after them."], "notes_on_the_results": {"doubts": ["In NbCl5* one Nb–Cl bond is 2.93 Å, against another's 2.27, so that ligand has nearly left.", "On PET-MAD 14 of 112 starts of NbCl5* on the clean face broke up, so it may split as it lands. Its state is only the lowest that stayed whole.", "Si* moves distant atoms of the slab or the layer by up to 0.57 Å, so its energy may include a change of the face itself."]}, "run_times": ["a search for a fragment's layers with the learned potential PET-MAD (120 atoms): 4,608 s on 16 vCPUs (AMD EPYC).", "anneals by molecular dynamics, and relaxations with a learned potential, and not DFT (108 atoms): 109 s on one shared H100.", "relaxations with a learned potential, and not DFT (108 atoms): 1 s on one shared H100.", "rev-vdW-DF2 relaxation of a slab in our DFT code, 5 runs (108 atoms): 69 to 196 s each on 16 vCPUs (AMD EPYC, Intel Xeon).", "rev-vdW-DF2 single point on a slab in our DFT code, with a search for lower electronic states, 4 runs (108 to 115 atoms): 25 to 329 s each on 16 vCPUs (AMD EPYC).", "a search for a fragment's poses with the learned potential PET-MAD (114 atoms): 2,051 s on 16 vCPUs (Intel Xeon).", "a search for a step's saddles with the learned potential PET-MAD (115 atoms): 1,655 s on 16 vCPUs (Intel Xeon).", "rev-vdW-DF2 search for a saddle and its ends in our DFT code, with the learned potential PET-MAD choosing the steps (115 atoms): 3,941 s on 16 vCPUs (AMD EPYC).", "r²SCAN+rVV10 single point on a slab in our DFT code, with a search for lower electronic states, 2 runs (108 to 115 atoms): 170 to 526 s each on 16 vCPUs (AMD EPYC, Intel Xeon).", "optB88-vdW single point on a slab in our DFT code, with a search for lower electronic states, 2 runs (108 to 115 atoms): 88 to 140 s each on 16 vCPUs (Intel Xeon).", "RPBE single point on a slab in our DFT code, with a search for lower electronic states, 2 runs (108 to 115 atoms): 50 to 109 s each on 16 vCPUs (AMD EPYC, Intel Xeon).", "rev-vdW-DF2 force constants of an adsorbate by finite differences in our DFT code, 2 runs (115 atoms): 746 to 991 s each on 16 vCPUs (Intel Xeon)."]}